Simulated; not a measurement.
{"formula": "SrMg2Bi2", "space_group": "P-3m1", "property": "point defect", "of": {"defect": "Li on Sr's site"}, "method": {"name": "DD-RSH-CAM supercell at one k-point, with the atoms held where r²SCAN+rVV10 left them after a search in PBEsol, and corrected for its size", "program": "VASP 6.6.1, with our DFT code for the band gap and the permittivities, and pydefect 0.10.1 for the correction", "known_error": "Four deep acceptors' levels were 0.4 to 1.2 eV deeper than measured."}, "notes": ["Charges from +1 to −1 were calculated, in a supercell of 50 atoms whose images lie 11.5 Å apart. There, at one mean-value k-point, away from Γ, VASP relaxed eight defect structures with PBEsol, and then, with r²SCAN+rVV10, the best at each charge that the defect held. A relaxation stops, often at its first step in the second functional, once it is predicted to gain under 4 meV more in the first or 8 meV in the second, and that gain is counted. One that runs out of steps may have up to 50 meV left. The size correction (after Kumagai and Oba) uses a static permittivity of 15.0 to 16.3 by axis.", "Only the nearest neighbours are listed, so longer bonds may be left out.", "A shallow level's depth isn't the hybrid's own, since the model takes its mass and permittivity from the study in r²SCAN.", "The remaining notes are on the crystal's structure and ground state.", "The ground state's two gaps alone don't show whether spin–orbit coupling has inverted the bands.", "Without spin–orbit coupling, the gap in r²SCAN+rVV10 of a compound of Pb, Bi or Po can be far wider than the real one, as it is in PbTe and Bi₂Te₃.", "With spin–orbit coupling a gap in r²SCAN+rVV10 is usually too narrow, unless the bands are inverted, so it needn't be nearer the real one than the gap without."], "caution": "Some of these results are doubtful; see the notes after them.", "structure": {"cell": {"a": 4.798, "c": 7.936}, "sites": [["Sr", "1a", 0, 0, 0], ["Mg", "2d", "1/3", "2/3", 0.3742], ["Bi", "2d", "1/3", "2/3", 0.7467]], "relaxed_in": "r²SCAN+rVV10", "starting_structure": "a calculated one from the Materials Project"}, "values": {"host_band_gap_eV": 1.27, "stable_charges": [0, -1], "transition_levels": [{"charges": "0/-1", "above_valence_band_eV": 0.02, "below_conduction_band_eV": 1.25, "kind": "shallow acceptor"}]}, "ground_state": {"method": "r²SCAN+rVV10", "program": "our DFT code", "energy_above_hull_meV_per_atom": 0, "magnetic_order": "none"}, "notes_on_the_results": {"notes": ["VASP then ran DD-RSH-CAM on two of the defect's structures and on the perfect cell, with the atoms held. Those are the states that were stable in r²SCAN or might become so, and the hybrid hasn't tested any other charge. The valence-band top is the perfect cell's highest level, moved by r²SCAN's step from its k-point to the true top, and the gap of 1.3 eV is DD-RSH-CAM's by our DFT code. These values leave out spin–orbit coupling, which narrows the ground state's gap by 0.57 eV. DD-RSH-CAM's share of exact exchange falls from 100% at short range to 10% at long range, which is the inverse of the crystal's electronic permittivity, and is half way between at 0.4 Å.", "As the Fermi level rises through the gap, the defect's charge goes from 0 to −1. (0/−1) is shallow: no deeper state of its hole was found, and a hydrogen-like model with a calculated band mass of 0.37 free-electron masses binds it by roughly 0.021 eV. No positive state was found to be stable in the gap.", "Counting from the valence-band top, the study from r²SCAN+rVV10's energies, in HSE06's gap of 1.1 eV, has (0/−1) shallow, about 0.021 eV from the valence-band top by a hydrogen-like model.", "At a charge of −1, it has 6 Bi at 3.32 to 3.37 Å and 6 Mg at 4.02 to 4.06 Å, where Sr had 6 Bi at 3.42 Å and 6 Mg at 4.06 Å.", "In DD-RSH-CAM some of the charge is in a band at a charge of 0, so that state is left out.", "These further numbers aren't settled. A state at a charge of 0 isn't counted, since some of the charge is in a band. If it is counted, then by DD-RSH-CAM's own states, at 0 and −1, (0/−1) lies 0.11 eV above the valence-band top. The energy of so spread a hole depends on the cell. At its one k-point, the perfect crystal's highest filled level lies 0.19 eV below the valence-band top, and the hole gains up to 0.16 eV by exchange with itself."]}, "run_times": {"this_property": ["Our DFT code, r²SCAN DFPT permittivity and Born charges with their ground state (5 atoms, 196 k-points, 847-point k-mesh for the density and further k-points of its own for the field's response): 39 s on 16 vCPUs (AMD EPYC).", "Our DFT code, RPA@r²SCAN dielectric matrix at one q-point with its ground state (5 atoms, 4 k-points, 660 empty bands, 150 eV screening cutoff): 9 s on 16 vCPUs (AMD EPYC).", "Our DFT code, DD-RSH-CAM single point (5 atoms, 144 k-points): 29 s on 16 vCPUs (AMD EPYC).", "Our DFT code, DD-RSH-CAM's screened stand-in single point with band energies (5 atoms, 144 k-points, bands at 1 k-point): 43 s on 16 vCPUs (AMD EPYC).", "Our DFT code, r²SCAN single point, 2 runs (5 atoms): 4 s (75 k-points) and 8 s (288 k-points) on 4 vCPUs (AMD EPYC).", "Our DFT code, r²SCAN single point with band energies, 2 runs (5 atoms, 75 k-points): 6 s (bands at 19 k-points) and 8 s (bands at 68 k-points) on 4 vCPUs (AMD EPYC).", "Our DFT code, HSE06 single point with band energies (5 atoms, 144 k-points, bands at 1 k-point): 36 s on 16 vCPUs (AMD EPYC).", "Our DFT code, r²SCAN single point with band energies (5 atoms, 144 k-points, bands at 4 k-points): 7 s on 4 vCPUs (AMD EPYC).", "Our DFT code, r²SCAN DFPT Γ-point phonons, permittivity and Born charges with their ground state (5 atoms, 196 k-points, 847-point k-mesh for the density and further k-points of its own for the field's response): 48 s on 16 vCPUs (AMD EPYC).", "pydefect, finite-size charge corrections, 8 runs: 2 s each on 4 vCPUs (AMD EPYC), summing to 16 s.", "Its runs, timed or not, include those on the perfect crystal, and the semilocal search for the defect's structures."]}}